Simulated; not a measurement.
{"formula": "PbSeO4", "space_group": "P2_1/c", "property": "elastic stiffness", "method": {"name": "r²SCAN, from the stresses under strains of about 1% with the atoms relaxed, at 0 K", "program": "dft", "known_error": "In our tests of r²SCAN on semiconductors and insulators without moments, the bulk modulus was typically 6% from the measured one (167 crystals), and the shear modulus 4%, mostly too high (57)."}, "notes": ["The constants are the independent ones, in Voigt's notation, with x along a and y in the plane of a and b.", "The first three moduli are a polycrystal's, as Hill's means of Reuss's and Voigt's bounds, and they give the sound speeds and the Debye temperature. The hydrostatic bulk modulus is a single crystal's, in the limit of zero pressure. The minimum conductivity is Cahill's estimate of what vibrations alone would carry in the same solid fully disordered, at high temperature, and isn't the crystal's.", "An elastically stable crystal can still have unstable vibrations.", "The values leave out spin–orbit coupling.", "The remaining notes are on the crystal's structure and ground state.", "The gap in r²SCAN is typically 20 to 30% too narrow, by our tests.", "With spin–orbit coupling a gap in r²SCAN is usually too narrow, so it needn't be nearer the real one than the gap without."], "values": {"bulk_modulus_GPa": 57.1, "shear_modulus_GPa": 23.7, "young_modulus_GPa": 62.4, "poisson_ratio": 0.32, "elastically_stable": true, "elastic_constants_GPa": {"C11": 111, "C12": 34.9, "C13": 32.6, "C22": 103, "C23": 40.5, "C33": 93.1, "C44": 25.1, "C55": 17.8, "C66": 17.7, "C15": -1.3, "C25": -7.4, "C35": -8.1, "C46": -6.6}, "density_g_per_cm3": 6.42, "hydrostatic_bulk_modulus_GPa": 56.1, "bulk_modulus_bounds_GPa": [56.1, 58.1], "shear_modulus_bounds_GPa": [21.9, 25.4], "universal_anisotropy_index": 0.83, "bulk_over_shear_modulus": 2.41, "young_moduli_along_x_y_z_GPa": [93.9, 80.5, 71.9], "linear_compressibilities_along_x_y_z_per_TPa": [5.29, 5.57, 6.98], "longitudinal_sound_speed_km_per_s": 3.72, "transverse_sound_speed_km_per_s": 1.92, "mean_sound_speed_km_per_s": 2.15, "debye_temperature_K": 259, "minimum_lattice_thermal_conductivity_W_per_m_K": 0.69}, "measured": ["Measured: density 6.48 g/cm³ (monoclinic, X-ray diffraction).", "Measured: density 6.37 g/cm³ (293 K)."], "structure": {"cell": {"a": 6.972, "b": 7.429, "c": 8.79, "beta": 127.31}, "sites": [["Pb", "4e", 0.1887, 0.1474, 0.285], ["Se", "4e", 0.3147, 0.6639, 0.1957], ["O", "4e", 0.136, 0.6582, 0.6193], ["O", "4e", 0.1883, 0.5039, 0.2359], ["O", "4e", 0.3462, 0.609, 0.0285], ["O", "4e", 0.4063, 0.207, 0.1178]], "relaxed_in": "r²SCAN", "starting_structure": "a measured one from the Crystallography Open Database"}, "ground_state": {"method": "r²SCAN", "program": "dft", "energy_above_hull_meV_per_atom": 0, "magnetic_order": "none"}, "run_times": {"this_property": ["r²SCAN relaxation in a fixed cell for the elastic constants, 9 runs (24 atoms, 60 k-points): from 28 s (1 step) to 3.5 min (6 steps) on 4 vCPUs, summing to 17 min."]}}